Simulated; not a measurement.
{"formula": "TlBe2(BO3)F2", "space_group": "R32", "property": "surface energy and band edges", "of": {"face": "(1 0 -1 4)", "termination": "O, with Be at 0.27 Å beneath it as cut"}, "method": {"name": "r²SCAN on a slab, with HSE06 for the band edges that are marked so", "program": "dft", "known_error": "In our tests on ten faces, ionisation energies were on average 0.4 eV off in HSE06 and 0.8 in r²SCAN, and up to 1.1 and 1.7 too low (MgO), and seven faces' affinities 0.3 and 0.4 eV off on average, and up to 0.9 and 1.2; the surface energy is untested."}, "notes": ["The band edges are the crystal's own, and leave out the face's states in the gap.", "The cut breaks 5.4 Be–O (1.63 Å) and 5.4 Tl–F (2.82 Å) bonds per nm², for the two new faces together.", "The slab is bare and stoichiometric. A learned potential (PET-OMat) chose its cut and starting positions, from which r²SCAN relaxed it, with its middle held. A reconstruction may have been missed.", "The remaining notes are on the crystal's structure and ground state.", "The gap in r²SCAN is typically 20 to 30% too narrow, by our tests.", "With spin–orbit coupling a gap in r²SCAN is usually too narrow, so it needn't be nearer the real one than the gap without."], "structure": {"cell": {"a": 4.439, "c": 19.669}, "sites": [["Tl", "3a", 0, 0, 0], ["Be", "6c", 0, 0, 0.195], ["B", "3b", 0, 0, 0.5], ["O", "9e", 0.3088, 0, 0.5], ["F", "6c", 0, 0, 0.273]], "relaxed_in": "r²SCAN", "starting_structure": "a measured one from the Crystallography Open Database", "slab": {"atoms": 54, "thickness_A": 18.2, "surface_cell": {"a": 4.44, "b": 8.32, "gamma": 90.0}}}, "values": {"surface_energy_J_per_m2": 0.5, "ionisation_energy_eV": 7.59, "electron_affinity_eV": 2.81, "ionisation_energy_hse06_eV": 8.05, "electron_affinity_hse06_eV": 2.46, "gap_at_face_eV": 4.42, "filled_surface_states_above_valence_top_eV": 0.36, "tensile_surface_stress_averaged_over_directions_N_per_m": 0.1, "outer_atoms_move_out_from_slab_middle_A": {"O": -0.49}}, "ground_state": {"method": "r²SCAN", "program": "dft", "energy_above_hull_meV_per_atom": 0, "magnetic_order": "none"}, "notes_on_the_results": {"notes": ["The values leave out spin–orbit coupling, which takes the crystal's gap from 4.78 to 4.59 eV, and can move both band edges."]}, "run_times": {"this_property": ["The learned potential PET-OMat, first guess at the structure, which DFT may not use (9 atoms): 12 s on 4 vCPUs (Intel Xeon).", "The learned potential PET-OMat, screening and relaxations of candidate slabs, 3 runs (at most 128 atoms): from 62 s (1 face) to 7.5 min (13 faces) on 16 vCPUs (AMD EPYC), summing to 9.6 min.", "r²SCAN relaxation in a fixed cell, 6 runs (cell with vacuum): from 15 s (54 atoms, 12 k-points, 6 steps) to 79 s (45 atoms, 12 k-points, 7 steps) on 16 vCPUs, summing to 3.0 min.", "r²SCAN single point, 5 runs (15 k-points, cell with vacuum): from 8 s (36 atoms) to 35 s (54 atoms) on 16 vCPUs, summing to 90 s.", "r²SCAN single point, 7 runs: from 15 s (9 atoms, 105 k-points) to 37 s (27 atoms, 15 k-points, cell with vacuum) on 4 vCPUs (Intel Xeon), summing to 2.7 min.", "r²SCAN single point with band energies, 3 runs (15 k-points, bands at 26 k-points, cell with vacuum): from 22 s to 47 s (both of those: 54 atoms) on 16 vCPUs, summing to 1.7 min.", "r²SCAN single point with band energies, 2 runs (9 atoms, bands at 1 k-point): 5 s (49 k-points) and 7 s (108 k-points) on 4 vCPUs (Intel Xeon).", "HSE06 single point with band energies (9 atoms, 49 k-points, bands at 5 k-points): 15 s on 16 vCPUs (Intel Xeon).", "HSE06 single point, 3 runs (6 k-points, cell with vacuum): from 13 s (27 atoms) to 59 s (36 atoms) on 16 vCPUs, summing to 99 s.", "Together these used 4.9 vCPU-hours.", "These runs were for 3 cuts of its faces together."]}}